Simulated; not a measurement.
{"formula": "Ba2Co2Ge2C", "space_group": "P-1", "property": "relaxed structure and formation energy", "method": {"name": "r²SCAN", "program": "dft", "known_error": "On alloys and other crystals with few anions or none in our tests, it missed measured formation enthalpies by 0.05 eV per atom and volumes by 1.5% on average. Its competing phases and elements may have used any of our builds. Put on one zero, their energies agreed within 0.13 meV per atom in nine of ten, but about one magnetic run in fifty ended in another state."}, "notes": ["A learned potential took the relaxation's first steps, and DFT finished it. No distortion of lower symmetry was looked for, except any that an order of spins or orbitals brings, so the crystal may be unstable against one.", "The hull is built from a list of measured and predicted phases of these elements, in the same method. Most of those were relaxed by a learned potential and then loosely by DFT, which in a few left the potential's cell as it was.", "In our tests the cohesive energies of 22 transition metals missed by 0.4 eV per atom on average, and a compound carries its elements' errors in proportion.", "The states at the Fermi level are averaged over about 0.1 eV.", "Our list of phases has no other structure of this formula, so none was compared.", "r²SCAN puts the magnetic metals Cr, Fe and Co too low in energy beside many of their compounds, so one that has been made can seem unstable, most of all where that element is among its competing phases. In our tests, the formation energies of CoSb, Co₂P, Zr₂Co, HfCo₂, FeGe, FeSi and Cr₃Si lay about 0.1 to 0.2 eV per atom above measured ones, but those of Pt's alloys with Cr or Fe (CrPt₃, FePt, FePt₃ and Fe₃Pt) lay about as far below."], "structure": {"cell": {"a": 4.239, "b": 6.055, "c": 6.54, "alpha": 97.33, "beta": 106.16, "gamma": 105.52}, "sites": [["Ba", "2i", 0.2519, 0.8032, 0.6792], ["Co", "2i", 0.0486, 0.2678, 0.9282], ["Ge", "2i", 0.4425, 0.6209, 0.1771], ["C", "1a", 0, 0, 0]], "relaxed_in": "r²SCAN", "before_relaxation": {"source": "a calculated one from the Alexandria database", "space_group": "P-1", "cell": {"a": 4.264, "b": 6.136, "c": 6.595, "alpha": 96.9, "beta": 106.38, "gamma": 106.04}, "sites": [["Ba", "2i", 0.2511, 0.8034, 0.682], ["Co", "2i", 0.0513, 0.267, 0.9248], ["Ge", "2i", 0.4397, 0.6191, 0.1818], ["C", "1a", 0, 0, 0]]}}, "values": {"formation_energy_eV_per_atom": -0.292, "energy_above_hull_meV_per_atom": 120, "cohesive_energy_eV_per_atom": 4.42, "band_gap_eV": 0.0, "states_at_fermi_level_per_eV_per_atom": 0.46, "unenhanced_sommerfeld_coefficient_mJ_per_K2_per_mol_of_atoms": 1.09, "density_g_per_cm3": 6.02, "volume_Å3_per_atom": 21.66, "magnetic_order": "none", "dimensions_of_bonding": 3, "is_polar": false, "nearest_neighbours_Å": {"Co–C": 1.72, "Co–Ge": 2.31, "Ba–C": 2.87}, "neighbours": {"Ba": "2 C at 2.87 and 3.09 Å, 6 Co at 3.20 to 3.81 Å, 6 Ge at 3.28 to 3.81 Å and 1 Ba at 3.79 Å", "Co": "1 C at 1.72 Å, 3 Ge (1 at 2.31, 1 at 2.39 and 1 at 2.40 Å), 2 Co at 3.02 and 3.44 Å and 4 Ba at 3.20 to 3.56 Å", "Ge": "3 Co (1 at 2.31, 1 at 2.39 and 1 at 2.40 Å), 1 Ge at 2.81 Å and 6 Ba at 3.28 to 3.81 Å [1 more Ge at 3.60 Å]", "C": "2 Co at 1.72 Å (180° apart) and 4 Ba (2 at 2.87 and 2 at 3.09 Å) [CCo₂Ba₄ octahedron, uneven bonds, angles 84 to 96°]"}, "lowest_mixture_of_other_formulas": [{"formula": "BaGe", "space_group": "Cmcm", "share_of_atoms": 0.381, "formation_energy_eV_per_atom": -0.719, "structure_is_from": "the Materials Project"}, {"formula": "Co", "share_of_atoms": 0.286}, {"formula": "BaC6", "space_group": "P6_3/mmc", "share_of_atoms": 0.167, "formation_energy_eV_per_atom": -0.142, "structure_is_from": "the Materials Project"}, {"formula": "Ba3Ge4", "space_group": "P4_2/mnm", "share_of_atoms": 0.167, "formation_energy_eV_per_atom": -0.687, "structure_is_from": "the Materials Project"}], "energy_above_that_mixture_meV_per_atom": 120}, "notes_on_the_results": {"notes": ["The strongest bonds, judged by their lengths, form a three-dimensional network, which would be layers without the Ba–Ge bonds of 3.70 Å or more.", "The formation energy is relative to bcc Ba, ferromagnetic fcc Co (lower in r²SCAN than its usual form), diamond Ge and graphite.", "The Ba₃Ge₄ in the mixture lies 2 meV per atom below a measured form, which is in space group Cmmm (COD 1537183).", "No lower state came from starting with parallel or opposed spins."]}, "run_times": {"relaxation_and_ground_state": ["The learned potential PET-OMat, first guess at the structure, which DFT may not use (7 atoms): 7 s on 4 vCPUs (AMD EPYC).", "r²SCAN single point, 2 runs (7 atoms): 14 s (72 k-points, spin-polarised) and 24 s (300 k-points, light settings) on 4 vCPUs (AMD EPYC).", "r²SCAN single point, 12 runs: from 8 s (7 atoms, 336 k-points, light settings) to 31 s (7 atoms, 300 k-points, spin-polarised, light settings) on 16 vCPUs (AMD EPYC), summing to 3.2 min.", "r²SCAN relaxation (7 atoms, 270 k-points, 6 steps): 21 s on 16 vCPUs (AMD EPYC).", "r²SCAN single point with band energies (7 atoms, 300 k-points, bands at 814 k-points): 18 s on 16 vCPUs (AMD EPYC).", "Together these used 65 vCPU-minutes."]}}